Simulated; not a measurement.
{"formula": "Rb5GeP3", "space_group": "Pnma", "property": "electric field gradients and quadrupole couplings", "method": {"name": "r²SCAN+rVV10", "program": "dft", "known_error": "In our tests on 74 crystals, 83 quadrupole couplings of various elements lay typically 10% from the measured ones, and within 25% four times in five, though small ones can be far off."}, "notes": ["The gradients are for atoms at rest. Vzz is the tensor's principal value of largest size. A coupling is the size of eQVzz/h, for the isotope's tabulated quadrupole moment Q (Stone, IAEA, INDC(NDS)-0833, 2021). A site's number counts its element's sites in the structure's order."], "caution": "Some of these results are doubtful; see the notes after them.", "structure": {"cell": {"a": 13.851, "b": 5.534, "c": 15.164}, "sites": [["Rb", "4c", 0.0539, 0.25, 0.1529], ["Rb", "4c", 0.066, 0.25, 0.4459], ["Rb", "4c", 0.1167, 0.25, 0.6828], ["Rb", "4c", 0.2807, 0.25, 0.287], ["Rb", "4c", 0.3553, 0.25, 0.5455], ["Ge", "4c", 0.2614, 0.25, 0.9261], ["P", "4c", 0.1, 0.25, 0.9057], ["P", "4c", 0.3135, 0.25, 0.0672], ["P", "4c", 0.3665, 0.25, 0.8107]], "relaxed_in": "r²SCAN+rVV10", "starting_structure": "a measured one from the Crystallography Open Database"}, "values": {"sites": {"Rb1": {"Vzz_1e21_V_per_m2": 1.87, "asymmetry": 0.64, "Vzz_axis": "at 54° to its shortest bond (to Rb)", "isotope": "87Rb", "quadrupole_coupling_size_MHz": 6.05, "highest_NQR_line_MHz": 3.22}, "Rb2": {"Vzz_1e21_V_per_m2": 3.75, "asymmetry": 0.36, "Vzz_axis": "at 75° to its shortest bond (to P)", "isotope": "87Rb", "quadrupole_coupling_size_MHz": 12.1, "highest_NQR_line_MHz": 6.18}, "Rb3": {"Vzz_1e21_V_per_m2": -3.81, "asymmetry": 0.97, "isotope": "87Rb", "quadrupole_coupling_size_MHz": 12.3, "highest_NQR_line_MHz": 7.05}, "Rb4": {"Vzz_1e21_V_per_m2": 5.14, "asymmetry": 0.66, "Vzz_axis": "at 53° to its shortest bond (to P)", "isotope": "87Rb", "quadrupole_coupling_size_MHz": 16.6, "highest_NQR_line_MHz": 8.88}, "Rb5": {"Vzz_1e21_V_per_m2": 4.16, "asymmetry": 0.12, "Vzz_axis": "at 54° to its shortest bond (to Rb)", "isotope": "87Rb", "quadrupole_coupling_size_MHz": 13.4, "highest_NQR_line_MHz": 6.74}, "Ge": {"Vzz_1e21_V_per_m2": 15.3, "asymmetry": 0.06, "isotope": "73Ge", "quadrupole_coupling_size_MHz": 72.6, "highest_NQR_line_MHz": 12.1}, "P1": {"Vzz_1e21_V_per_m2": -7.78, "asymmetry": 0.75}, "P2": {"Vzz_1e21_V_per_m2": -6.79, "asymmetry": 0.88}, "P3": {"Vzz_1e21_V_per_m2": 7.7, "asymmetry": 0.86}}}, "ground_state": {"method": "r²SCAN+rVV10", "program": "dft", "energy_above_hull_meV_per_atom": 0, "magnetic_order": "none"}, "notes_on_the_results": {"notes": ["Where the asymmetry is near 1, Vzz's sign and axis say little.", "The remaining notes are on the crystal's structure and ground state.", "At its size, the gap in r²SCAN+rVV10 is typically 20 to 40% too narrow, by our tests, and can be under half the real one."]}, "run_times": {"this_property": ["r²SCAN+rVV10 single point with electric field gradients (36 atoms, 40 k-points): 29 s on 16 vCPUs (AMD EPYC)."]}}